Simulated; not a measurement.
{"formula": "Sb4Se3S3", "space_group": "P2_1/m", "property": "Seebeck coefficient against doping and temperature", "of": {"carriers": "holes"}, "method": {"name": "Boltzmann equation at a constant relaxation time, on HSE06's bands with spin–orbit coupling, as our own script fitted them to its levels and r²SCAN's", "program": "The DFT code and BoltzTraP2 26.3.1", "known_error": "In our only tests with gaps over 1 eV in r²SCAN, on three oxides and TiCoSb, whose gaps reach 2.2 eV, it fell short of all 14 measured coefficients, typically by a third. Our checks add no k-points between the lines that a note describes, so a value can occasionally be off by several times what they show, above all where many bands cross near an edge, as in a supercell."}, "notes": ["Each mass is that of one parabolic band with as many holes and the same conductivity or Seebeck coefficient.", "The values without an axis are for grains of all orientations side by side. In so low a symmetry the axes are the conductivity's principal ones, which are found anew at each doping and temperature.", "While one sign of carrier conducts, the coefficient depends on how the relaxation time changes with energy, and not on its length. The second set of values has scattering in proportion to the density of states, which in doped crystals missed measurements by more, nearly always falling short, and sometimes had the wrong sign.", "Doping only moves the Fermi level in the static crystal's bands, which is crude at 10²¹ per cm³. Phonon drag and polarons are left out, and whether the crystal can be so doped or so heated isn't calculated.", "The remaining notes are on the crystal's structure and ground state.", "Without spin–orbit coupling, a narrow gap in r²SCAN+rVV10 of a compound of Sb, Te, Hg or Tl can be too wide as well as too narrow."], "caution": "Some of these results are doubtful; see the notes after them.", "structure": {"cell": {"a": 11.366, "b": 3.913, "c": 11.876, "beta": 91}, "sites": [["Sb", "2e", 0.0246, 0.25, 0.3555], ["Sb", "2e", 0.4655, 0.25, 0.858], ["Sb", "2e", 0.6762, 0.25, 0.5312], ["Sb", "2e", 0.8296, 0.25, 0.0269], ["Se", "2e", 0.443, 0.25, 0.3698], ["Se", "2e", 0.697, 0.25, 0.2094], ["Se", "2e", 0.817, 0.25, 0.7128], ["S", "2e", 0.0586, 0.25, 0.8836], ["S", "2e", 0.1237, 0.25, 0.5415], ["S", "2e", 0.3784, 0.25, 0.0462]], "relaxed_in": "r²SCAN+rVV10", "starting_structure": "an ordered model of a disordered alloy, made by putting other elements into a structure from the Materials Project or the Crystallography Open Database and relaxing it with the learned potential PET-OMat"}, "values": {"net_doping_per_cm3": [1e+18, 1e+19, 1e+20, 1e+21], "seebeck_coefficient_microvolt_per_K": {"300 K": [558, 361, 177, 62], "600 K": [664, 467, 274, 118], "900 K": [726, 531, 336, 161]}, "seebeck_coefficient_with_scattering_by_density_of_states_microvolt_per_K": {"300 K": [499, 302, 117, 32], "600 K": [596, 398, 206, 68], "900 K": [650, 462, 267, 104]}, "seebeck_coefficient_by_axis_microvolt_per_K": {"best conducting": {"300 K": [542, 345, 160, 88], "600 K": [712, 514, 319, 139], "900 K": [757, 563, 366, 176]}, "second": {"300 K": [606, 409, 223, 32], "600 K": [635, 438, 244, 88], "900 K": [698, 502, 306, 140]}, "third": {"300 K": [537, 339, 146, 19], "600 K": [621, 423, 229, 88], "900 K": [691, 494, 300, 144]}}, "conductivity_over_relaxation_time_1e18_per_ohm_m_s": {"300 K": [0.023, 0.23, 2.1, 12], "600 K": [0.016, 0.16, 1.5, 12], "900 K": [0.013, 0.13, 1.3, 11]}, "conductivity_over_relaxation_time_by_axis_1e18_per_ohm_m_s": {"best conducting": {"300 K": [0.034, 0.33, 2.9, 20], "600 K": [0.02, 0.2, 2.0, 20], "900 K": [0.02, 0.19, 1.9, 19]}, "second": {"300 K": [0.019, 0.19, 2.0, 12], "600 K": [0.02, 0.19, 1.8, 11], "900 K": [0.014, 0.14, 1.3, 9.6]}, "third": {"300 K": [0.017, 0.16, 1.4, 3.8], "600 K": [0.0087, 0.086, 0.78, 3.9], "900 K": [0.0058, 0.058, 0.55, 3.8]}}, "undoped_seebeck_coefficient_microvolt_per_K": {"900 K": -539}, "undoped_seebeck_coefficient_with_scattering_by_density_of_states_microvolt_per_K": {"900 K": -786}, "undoped_seebeck_coefficient_by_axis_microvolt_per_K": {"best conducting": {"900 K": -670}, "second": {"900 K": -158}, "third": {"900 K": -110}}, "undoped_conductivity_over_relaxation_time_1e18_per_ohm_m_s": {"900 K": 0.0012}, "undoped_conductivity_over_relaxation_time_by_axis_1e18_per_ohm_m_s": {"best conducting": {"900 K": 0.0028}, "second": {"900 K": 0.00065}, "third": {"900 K": 0.00026}}, "undoped_carriers_of_each_sign_per_cm3": {"900 K": 1.9e+16}, "fermi_level_below_the_valence_band_top_eV": {"300 K": [-0.11, -0.05, 0.02, 0.15], "600 K": [-0.28, -0.16, -0.04, 0.13], "900 K": [-0.48, -0.3, -0.12, 0.1]}, "conductivity_mass_in_electron_masses": {"300 K": [1.2, 1.2, 1.4, 2.4], "600 K": [1.8, 1.8, 1.8, 2.4], "900 K": [2.2, 2.2, 2.2, 2.6]}, "seebeck_mass_in_electron_masses": {"300 K": [1.7, 1.7, 1.7, 2.1], "600 K": [1.9, 1.9, 1.9, 2.2], "900 K": [2.1, 2.1, 2.1, 2.3]}, "highest_power_factor_over_relaxation_time_1e10_W_per_m_K2_s": {"300 K": 6.6, "600 K": 16, "900 K": 28}, "doping_at_that_power_factor_per_cm3": {"300 K": 1e+20, "600 K": 7e+20, "900 K": 1e+21}, "seebeck_coefficient_at_that_power_factor_microvolt_per_K": {"300 K": 156, "600 K": 141, "900 K": 161}, "gap_of_these_bands_eV": 1.47}, "ground_state": {"method": "r²SCAN+rVV10", "program": "dft", "energy_above_hull_meV_per_atom": 1, "magnetic_order": "none"}, "notes_on_the_results": {"notes": ["The bands are r²SCAN's, corrected by a fit to HSE06's own levels at 34 k-points. Near the edges the fit misses a point that is left out of it by about 4 meV, on average.", "The bands have a gap of 1.47 eV, against a gap of 1.15 eV in r²SCAN with spin–orbit coupling.", "Within 0.3 eV of their top, the valence bands have maxima at a point near k = (0.17, 0, −0.42) (2 valleys) and at the zone-boundary point k = (0, 0, 0.5) (one valley, 0.22 eV lower). Here k is in the reciprocal axes of the conventional cell. Valleys with a barrier of under 15 meV between them count as one. Where two bands cross, the interpolation can make the crossing look like a valley.", "The sums count the calculated bands' states within 1.2 eV of the band edges, with BoltzTraP2's limit on the Fermi function's argument (fd._FD_XMAX) set to 60. For the second set, our script finds the mean squared velocity at each energy in bins of 0.005 meV, on up to eight randomly shifted k-meshes.", "BoltzTraP2 interpolated the bands from 905 k-points that symmetry leaves distinct, and misses further points near the edges by about 1 meV. The crystal's lattice planes lie up to 11.9 Å apart, so each k-point near a band edge was put on a line of 16 across the zone, at right angles to those planes. As a check, the sums were repeated with lines of half as many, and with a Fourier series that is smoother from one line to the next, each time with other random shifts. That changes the given tables of Seebeck coefficients and conductivities by 2% or less, with a coefficient's size taken as at least 86 μV/K and at most 500.", "At 900 K and light doping, the undoped crystal's own electrons and holes shrink the second set's values. Those values then hang on the gap.", "The undoped values hang on the gap, and the coefficient above all on the assumption that electrons and holes have the same relaxation time. At 900 K they hold only for a perfect crystal, since a real one's defects can outnumber so few carriers. At 300 and 600 K so few carriers cross the gap that they aren't given.", "The highest power factor is sought among the dopings of 10¹⁷ to 10²¹ per cm³ that give the coefficient the carriers' own sign, and leave the Fermi level within 0.5 eV of the gap. At 900 K it is still rising at one of those limits."]}, "run_times": {"this_property": ["r²SCAN single point (20 atoms, 20 k-points): 14 s on 4 vCPUs (AMD EPYC).", "r²SCAN single point (20 atoms, 84 k-points): 10 s on 16 vCPUs (AMD EPYC).", "r²SCAN single point with band energies, 3 runs (20 atoms, 20 k-points): from 10 s (bands at 24 k-points) to 18 s (bands at 66 k-points) on 16 vCPUs (AMD EPYC), summing to 39 s.", "r²SCAN+SOC single point with band energies, 19 runs (20 atoms, 20 k-points): from 18 s (bands at 4 k-points) to 6.6 min (bands at 60 k-points) on 16 vCPUs, summing to 29 min.", "Gaussian-process model of a hybrid's correction to the bands, 3 runs: 2 s each on 4 vCPUs (AMD EPYC), summing to 6 s.", "HSE06+SOC single point with band energies, 4 runs (20 atoms, 6 k-points, light settings): from 2.6 min (bands at 6 k-points) to 3.2 min (bands at 9 k-points) on 32 vCPUs (AMD EPYC), summing to 11 min.", "BoltzTraP2, band interpolation and Boltzmann transport, 3 runs (20 atoms, 16 bands): from 9 s (461 irreducible k-points) to 15 s (905 irreducible k-points) on 4 vCPUs (AMD EPYC), summing to 34 s.", "BoltzTraP2, band interpolation and search for valleys (20 atoms, 16 bands, 252 irreducible k-points): 3 s on 4 vCPUs (AMD EPYC).", "Together these used 14 vCPU-hours."]}}